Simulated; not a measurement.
{"formula": "Ni4Si", "space_group": "I4/m", "property": "plasma frequency and Fermi velocity", "method": {"name": "r²SCAN", "program": "The DFT code and BoltzTraP2 26.3.1", "known_error": "In our tests on 28 metals, its plasma frequencies missed the measured ones by 13% in the median and were mostly too high, most of all in the magnets Fe and FeSn, at 1.7 and 2.6 times the measured."}, "notes": ["BoltzTraP2 interpolated the bands from 1352 irreducible k-points. The sums over the Fermi surface are at 300 K, without spin–orbit coupling. The plasma frequency is Drude's, unscreened. All electrons are taken to have one mean free path λ, which isn't calculated. Correlations that make electrons heavier are left out."], "values": {"plasma_frequency_eV": 4.49, "rms_fermi_velocity_1e5_m_per_s": 3.06, "resistivity_times_mean_free_path_1e-16_ohm_m2": 8.15, "lowest_plasma_frequency_eV": 4.14, "highest_plasma_frequency_eV": 4.65, "resistivity_times_mean_free_path_along_best_axis_1e-16_ohm_m2": 7.85, "resistivity_times_mean_free_path_along_worst_axis_1e-16_ohm_m2": 8.84}, "structure": {"cell": {"a": 5.425, "c": 3.543}, "sites": [["Ni", "8h", 0.1994, 0.3971, 0], ["Si", "2a", 0, 0, 0]], "relaxed_in": "r²SCAN", "starting_structure": "a calculated one from the Alexandria database"}, "ground_state": {"method": "r²SCAN", "program": "dft", "energy_above_hull_meV_per_atom": 57, "magnetic_order": "none"}, "notes_on_the_results": {"notes": ["The plasma frequency is 4.65 eV in the ab plane and 4.14 along c, with a root mean square of 4.49. On their own k-mesh, these sums have 0.86 states per eV and atom at the Fermi level.", "The resistivity times λ is 7.85 × 10⁻¹⁶ Ω m² in the ab plane and 8.84 along c, with a harmonic mean of 8.15.", "The remaining notes are on the crystal's structure and ground state.", "The crystal's relaxation began in space group C2/m with 5 atoms in the primitive cell, and ended within 0.03 Å of the higher symmetry of space group I4/m."]}, "run_times": {"this_property": ["r²SCAN single point with band energies, 4 runs (5 atoms, 864 k-points): from 12 s (bands at 181 k-points) to 17 s (bands at 537 k-points) on 4 vCPUs (AMD EPYC), summing to 57 s.", "r²SCAN single point with band energies (5 atoms, 864 k-points, bands at 1,352 k-points): 16 s on 16 vCPUs (AMD EPYC).", "BoltzTraP2, band interpolation and Boltzmann transport, 3 runs (5 atoms, 6 bands): from 10 s (181 irreducible k-points) to 14 s (1,352 irreducible k-points) on 4 vCPUs (Intel Xeon), summing to 37 s.", "Together these used 11 vCPU-minutes."]}}